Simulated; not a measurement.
{"formula": "CaSnO3", "space_group": "Pnma", "property": "point defect", "of": {"defect": "Li on Ca's site"}, "method": {"name": "HSE06 supercell at one k-point, with the atoms held where r²SCAN left them after a search in PBEsol, and corrected for its size", "program": "VASP 6.6.1, with our DFT code for the band gap and the permittivities, and pydefect 0.10.1 for the correction", "known_error": "Only two deep acceptors' levels were checked, which were 0.06 and 0.13 eV deeper than measured; it binds localised holes less deeply than our study in r²SCAN, by up to 2 eV in the widest gaps."}, "notes": ["Charges from +3 to −1 were calculated, in a supercell of 80 atoms whose images lie 11.0 Å apart. There, at one mean-value k-point, away from Γ, VASP relaxed 15 defect structures with PBEsol, and then, with r²SCAN, the best at each charge that the defect held. A relaxation stops, often at its first step in the second functional, once it is predicted to gain under 4 meV more in the first or 8 meV in the second, and that gain is counted. One that runs out of steps may have up to 50 meV left. The size correction (after Kumagai and Oba) uses a static permittivity of 14 to 21 by axis.", "VASP then ran HSE06 on four of the defect's structures and on the perfect cell, with the atoms held. Those are the states that were stable in r²SCAN or might become so, and the hybrid hasn't tested any other charge. The valence-band top is the perfect cell's highest level, moved by r²SCAN's step from its k-point to the true top, and the gap of 4.2 eV is HSE06's by our DFT code. These values leave out spin–orbit coupling, which hardly changes the ground state's gap.", "Only the nearest neighbours are listed, so longer bonds may be left out.", "The remaining notes are on the crystal's structure and ground state.", "The gap in r²SCAN is typically 20 to 30% too narrow, by our tests."], "caution": "Some of these results are doubtful; see the notes after them.", "values": {"host_band_gap_eV": 4.19, "stable_charges": null, "transition_levels": [{"charges": "+2/0", "above_valence_band_eV": null, "below_conduction_band_eV": null}, {"charges": "0/-1", "above_valence_band_eV": 0.81, "below_conduction_band_eV": 3.37}]}, "structure": {"cell": {"a": 5.684, "b": 7.894, "c": 5.513}, "sites": [["Ca", "4c", 0.0533, 0.25, 0.4859], ["Sn", "4a", 0, 0, 0], ["O", "4c", 0.4614, 0.25, 0.6036], ["O", "8d", 0.2013, 0.5543, 0.6979]], "relaxed_in": "r²SCAN", "starting_structure": "a measured one from the Crystallography Open Database"}, "ground_state": {"method": "r²SCAN", "program": "our DFT code", "energy_above_hull_meV_per_atom": 0, "magnetic_order": "none"}, "notes_on_the_results": {"notes": ["The study in r²SCAN has these doubts. The closed shell at a charge of +1 came out unstable beside a stable open one, from whose structure it wasn't started. So a lower form or spin of it may have been missed, and its energy and levels aren't settled. By this method a hole also traps itself in the perfect crystal, by 0.58 eV, so no more than the rest of its depth binds it to the defect. The hybrid ran only on its structures, so a level beside a charge of +1 isn't settled here either.", "As the Fermi level rises through the gap, the defect's charge seems to go from +2 to 0, then −1. (+2/0) isn't settled, and came out 0.61 eV above the valence-band top and 3.58 eV below the conduction-band bottom. It takes more than one electron at once, but there the charge +1 lies 0.07 eV higher, so near that a negative U isn't shown. (0/−1) lies 0.81 eV above the valence-band top and 3.37 eV below the conduction-band bottom.", "Counting from the valence-band top, the study from r²SCAN's energies, in the same gap, has (+2/0) unsettled at 0.38 eV; (0/−1) at 1.20 eV. That study's energy at a charge of 0 isn't plain r²SCAN's, whose self-interaction tends to spread a carrier. The trapped hole's energy is taken from its orbital, as calculated in the same structure without that carrier. Not all of that study's levels are settled.", "At a charge of −1, it has 3 O at 2.03 Å, where Ca had 8 O at 2.32 to 2.80 Å (of which 5 O are now 3.08 to 3.34 Å away), and lies 0.7 Å off the site. At a charge of 0, with one unpaired electron and 80% of the atoms' spin on one O, it has 3 O at 1.99 to 2.03 Å, where Ca had 8 O at 2.32 to 2.80 Å (of which 5 O are now 3.19 to 3.35 Å away), and lies 0.8 Å off the site. At a charge of +2, with one unpaired electron and 85% of the atoms' spin on two O, it has 4 O at 1.93 to 2.91 Å, where Ca had 8 O at 2.32 to 2.80 Å (of which 4 O are now 2.95 to 3.28 Å away), and lies 0.6 Å off the site, and one O atom has moved 1.5 Å off its site.", "With self-interaction taken out, the study in r²SCAN traps a hole 1.20 eV from the valence-band top, at a charge of 0. Methods can differ by half an eV or more on such a carrier, even on one structure.", "HSE06 often makes so wide a gap too narrow, by a few tenths of an eV or, in the widest, by over 2 eV, so levels may lie further from one edge or both than is given, and one just inside the true gap may be missed."]}, "run_times": {"this_property": ["Our DFT code, r²SCAN single point (20 atoms, 36 k-points): 11 s on 4 vCPUs (AMD EPYC).", "Our DFT code, HSE06 single point with band energies (20 atoms, 24 k-points, bands at 3 k-points): 56 s on 16 vCPUs (AMD EPYC).", "Our DFT code, r²SCAN single point with band energies (20 atoms, 90 k-points, bands at 4 k-points): 15 s on 4 vCPUs (AMD EPYC).", "Our DFT code, r²SCAN DFPT Γ-point phonons, permittivity and Born charges with their ground state (20 atoms, 36 k-points, further k-points of its own for the field's response): 36 s on 16 vCPUs (AMD EPYC).", "pydefect, finite-size charge corrections, 30 runs: 2 to 3 s each on 4 vCPUs (AMD EPYC), summing to 70 s.", "Its runs, timed or not, include those on the perfect crystal, and the semilocal search for the defect's structures."]}}